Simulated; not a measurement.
{"material": "amorphous SiO₂/largely crystalline HfO₂ with an oxide layer of Tb, at 10.9×10¹⁴ cations/cm²", "family": "thinner and thicker dipole layers between amorphous silica and largely crystalline hafnia", "design": {"dopant": "Tb", "codopant": null, "share": 50, "cations": 12}, "added_cations_1e14_per_cm2": {"Tb": 10.88}, "method": "Learned potentials made this structure. NEP89 quenched the two films, and PET-MAD relaxed them, and then, with every mass set to 25 u, melted the middle of the stack at 5000 K, held it at 3200 K for 4.5 ps, cooled it to 1400 K in 9 ps and then to 100 K, and relaxed it. r²SCAN in our DFT code at 500 eV (PAW, Γ point, dipole correction) then relaxed it for up to 12 steps, towards 0.12 eV/Å. Atoms tagged 0 stayed where the potentials put them, and those tagged 2 moved as one body. The undoped stacks' and crystalline oxides' values were calculated beforehand in our DFT code, with the same PAW files. A threshold shift is the vacuum step of a blank, which is the same stack with a layer of HfO₂, less this stack's. The learned potential is poor for open 4f shells, so it melted Y in place of Tb, and only the DFT relaxation tells the two apart. There Tb is trivalent, with its 4f electrons held in the core, so their levels are left out of the gap. The blank's layer has as many cations as this one. What HSE06 adds to the blank is taken from a blank with eight. No cell was tested for whether bonds still join the silica to the hafnia.", "check_against_measurements": "At this dose the method failed its check. With La, Al and Y, mean shifts from the blank were 0.37 V off, where predicting no shift gives 0.29, though the three came out in the measured order. From the stack with no layer, which wasn't the check's zero, they were 0.20 V off. The measured values were interpolated or scaled from other doses, and the other elements and quantities are unchecked at this one. No measured shift was compared for Tb.", "limits": "There is no silicon channel, gate metal or fixed charge, and the layer was put at the interface by hand. The potentials have no explicit long-range electrostatics. PET-MAD's energies favour large dipoles more than r²SCAN's do, so it probably exaggerates differences between layers. The slab's free faces can set its gap. The melt's height is fixed by an assumed volume for each oxide, which the added thickness mostly repeats.", "note": "This is one small glass. Its step scatters from glass to glass by 0.6 to 1.2 V, depending on the layer, so only the mean of many is a prediction. A state's shares are as our DFT code divides it among the atoms, and another division would give other shares.", "caution": "Some of these results are doubtful; see the notes after them.", "zero_of_the_shifts": "The blank only adds HfO₂ to HfO₂, which should shift nothing, yet its vacuum step lies 0.41 ± 0.05 V from that of the stack with no layer, for an unknown cause. So the zero of these shifts is unsure by about that much, and those from the blank were mostly more negative than the measured ones.", "threshold_shift_of_all_cells_V": {"mean": -0.633, "standard_error": 0.089, "cells": 128, "mean_from_the_stack_with_no_layer": -0.223}, "r2SCAN": {"vacuum_step_hafnia_less_silica_eV": -0.749, "slab_gap_eV": 4.057, "highest_filled_state_shares": {"Si": 0.0, "O": 0.96, "Hf": 0.04, "Tb": 0.0}, "lowest_empty_state_shares": {"Si": 0.0, "O": 0.45, "Hf": 0.55, "Tb": 0.0}, "threshold_shift_V": -0.6, "largest_force_left_eV_per_angstrom": 0.328, "dopants": {"Tb": {"effective_coordination_number": 5.38, "oxygen_bond_angstrom": 2.284, "share_of_its_oxygens_on_Si": 0.37, "share_of_its_oxygens_on_Hf": 0.59}}, "Si_O_Si_bridges": 41, "oxygens_on_one_Si": 14, "O_O_bonds": 0}, "structure_from_the_learned_potentials": {"cell_angstrom": [10.5, 10.5, 31.0], "elements": "Si O Si Si Si O O O O Si O O Si O O O O O Si O O Si O O Si Si O Si O Si O O O O Si O O Si O Si O O O Si Si O Si Si Si O Si O O O Si O O O O O O O O Si O O O O O Si O O O Hf Hf Hf Hf Hf Hf O Hf O Hf O O O O O Hf Hf O O O O Hf O O O Hf O O O O O Hf O O O O Hf Hf Hf Hf O O O O O O O O Hf O Hf O O O Hf O O O O Hf O O O O Hf O Hf O O Hf O O O Tb O Tb O O Tb Tb Tb O O Tb O O O Tb O O O Tb Tb O O Tb Tb O O O Tb", "tags": "111101100011101111100011001001100010010001111001001111000110010000110111121221211111212122211222211112121211212212112211112112211122112222221222111111111111111111111111111111", "positions_angstrom": [[0.202, 6.994, 11.454], [8.724, 0.198, 12.742], [6.61, 7.728, 12.102], [2.353, 7.374, 9.74], [8.864, 7.868, 6.605], [10.162, 2.352, 12.257], [10.058, 6.132, 12.704], [5.533, 2.681, 6.942], [7.373, 4.471, 6.302], [2.384, 2.802, 9.158], [3.325, 9.689, 13.144], [9.303, 4.13, 10.537], [5.116, 5.14, 12.192], [10.433, 10.126, 8.833], [4.774, 10.191, 10.791], [8.88, 1.14, 10.136], [9.557, 7.243, 10.307], [3.335, 1.71, 9.869], [8.116, 7.314, 9.626], [9.747, 3.645, 5.653], [7.304, 3.575, 8.746], [9.928, 2.061, 6.033], [6.536, 6.058, 12.344], [1.483, 6.35, 10.656], [4.35, 5.27, 9.062], [6.373, 3.944, 7.452], [2.836, 8.58, 10.702], [0.784, 9.171, 7.821], [3.167, 4.187, 8.943], [2.308, 0.488, 13.659], [2.936, 1.529, 14.721], [6.188, 0.344, 5.923], [8.029, 0.079, 7.769], [1.421, 7.861, 8.506], [1.229, 2.608, 11.887], [2.064, 2.247, 7.694], [4.922, 0.519, 8.276], [6.101, 2.15, 12.194], [10.311, 8.581, 6.684], [8.949, 4.845, 6.435], [3.718, 6.763, 9.141], [1.843, 3.726, 12.842], [7.482, 8.344, 13.268], [8.5, 4.529, 9.265], [4.734, 0.969, 9.823], [1.906, 10.106, 7.138], [2.13, 1.106, 6.561], [8.93, 1.425, 11.75], [5.07, 1.144, 6.776], [5.334, 5.141, 7.793], [3.914, 9.21, 11.678], [1.965, 1.172, 12.229], [5.771, 1.928, 10.614], [7.547, 5.814, 9.65], [7.746, 10.481, 6.163], [3.649, 1.097, 5.977], [9.071, 6.394, 5.93], [4.904, 5.076, 10.597], [5.498, 3.62, 12.673], [9.815, 1.931, 7.662], [0.899, 1.515, 5.562], [5.857, 1.069, 13.322], [9.45, 4.824, 7.992], [9.256, 0.728, 8.601], [8.181, 7.773, 8.09], [7.981, 8.925, 5.723], [4.07, 5.683, 13.289], [7.704, 2.498, 12.111], [8.751, 1.072, 5.446], [5.009, 4.617, 17.117], [7.082, 8.12, 10.601], [1.236, 2.919, 10.276], [3.274, 5.258, 20.096], [7.083, 9.136, 25.125], [3.401, 7.068, 21.006], [8.833, 6.552, 24.026], [5.331, 1.3, 24.024], [3.766, 0.273, 21.168], [5.331, 6.55, 24.027], [0.228, 7.63, 20.471], [7.02, 9.956, 19.652], [5.326, 1.411, 21.884], [9.285, 1.251, 17.569], [5.762, 4.019, 21.172], [1.83, 10.431, 25.495], [4.989, 9.779, 19.84], [0.086, 5.144, 23.547], [1.064, 3.704, 21.302], [0.082, 9.139, 25.126], [1.831, 6.55, 24.031], [0.078, 10.393, 23.542], [6.662, 8.705, 18.062], [0.208, 5.251, 19.126], [3.58, 10.388, 23.54], [0.082, 3.887, 25.128], [7.083, 2.414, 23.736], [1.829, 2.737, 25.551], [1.796, 6.386, 21.979], [1.127, 9.266, 16.199], [4.437, 6.172, 17.137], [7.96, 6.652, 19.196], [8.833, 7.988, 25.553], [0.208, 10.2, 20.665], [5.331, 10.429, 25.496], [9.801, 8.795, 21.769], [0.083, 7.669, 23.736], [8.99, 3.267, 17.388], [7.788, 1.244, 16.114], [8.83, 10.43, 25.5], [7.123, 2.568, 21.218], [8.833, 1.301, 24.025], [3.582, 9.137, 25.124], [1.346, 9.001, 19.421], [1.832, 7.99, 25.554], [7.163, 1.458, 19.612], [1.994, 1.266, 21.965], [7.084, 10.387, 23.54], [3.581, 7.663, 23.738], [8.006, 9.092, 21.127], [9.016, 6.603, 21.965], [8.443, 4.165, 20.498], [8.587, 8.117, 17.504], [0.081, 2.421, 23.733], [0.269, 1.858, 21.074], [3.31, 1.775, 19.895], [7.083, 7.663, 23.737], [8.829, 5.179, 25.497], [8.78, 4.965, 18.486], [8.908, 1.67, 21.889], [1.744, 4.854, 15.891], [5.332, 2.737, 25.55], [3.578, 5.136, 23.544], [0.146, 5.501, 21.168], [8.685, 4.349, 14.487], [7.079, 5.137, 23.542], [3.581, 2.414, 23.736], [5.33, 5.178, 25.5], [3.58, 3.885, 25.127], [8.833, 2.738, 25.553], [1.829, 1.302, 24.022], [5.37, 8.891, 15.526], [5.332, 7.988, 25.551], [7.082, 3.885, 25.125], [1.832, 5.18, 25.507], [0.466, 0.747, 16.721], [0.202, 8.404, 17.814], [3.565, 3.551, 21.384], [9.081, 6.183, 16.844], [4.484, 8.553, 17.669], [5.193, 6.843, 21.806], [3.684, 3.725, 17.652], [10.389, 5.667, 15.08], [9.759, 8.939, 13.573], [3.164, 3.761, 14.55], [2.683, 9.036, 21.077], [2.473, 10.089, 18.054], [2.241, 1.762, 17.979], [0.3, 1.924, 19.081], [2.841, 8.306, 16.121], [5.212, 4.053, 15.578], [4.012, 7.715, 14.461], [0.561, 8.421, 12.036], [2.858, 7.552, 19.024], [0.409, 7.75, 15.081], [2.354, 5.563, 18.032], [7.05, 5.929, 21.098], [6.52, 4.442, 17.726], [8.754, 10.04, 18.496], [8.456, 4.647, 12.396], [6.94, 10.164, 14.722], [5.009, 8.117, 12.279], [1.057, 10.2, 14.318], [8.632, 9.041, 15.757], [7.366, 3.361, 15.855]]}, "structure_after_r2SCAN": {"cell_angstrom": [10.5, 10.5, 31.0], "elements": "Si O Si Si Si O O O O Si O O Si O O O O O Si O O Si O O Si Si O Si O Si O O O O Si O O Si O Si O O O Si Si O Si Si Si O Si O O O Si O O O O O O O O Si O O O O O Si O O O Hf Hf Hf Hf Hf Hf O Hf O Hf O O O O O Hf Hf O O O O Hf O O O Hf O O O O O Hf O O O O Hf Hf Hf Hf O O O O O O O O Hf O Hf O O O Hf O O O O Hf O O O O Hf O Hf O O Hf O O O Tb O Tb O O Tb Tb Tb O O Tb O O O Tb O O O Tb Tb O O Tb Tb O O O Tb", "tags": "111101100011101111100011001001100010010001111001001111000110010000110111121221211111212122211222211112121211212212112211112112211122112222221222111111111111111111111111111111", "positions_angstrom": [[0.209, 7.115, 11.298], [8.568, 0.141, 12.644], [6.563, 7.776, 12.067], [2.385, 7.423, 9.737], [8.864, 7.868, 6.605], [10.277, 2.034, 12.196], [9.909, 6.366, 12.52], [5.533, 2.681, 6.942], [7.373, 4.471, 6.302], [2.384, 2.802, 9.158], [3.359, 9.95, 13.039], [9.34, 3.984, 10.521], [5.107, 5.145, 12.112], [10.433, 10.126, 8.833], [4.872, 10.207, 10.76], [8.809, 1.132, 10.094], [9.64, 7.284, 10.092], [3.296, 1.663, 9.864], [8.137, 7.299, 9.608], [9.747, 3.645, 5.653], [7.304, 3.575, 8.746], [9.928, 2.061, 6.033], [6.438, 6.131, 12.335], [1.53, 6.394, 10.662], [4.35, 5.27, 9.062], [6.373, 3.944, 7.452], [2.901, 8.651, 10.654], [0.784, 9.171, 7.821], [3.167, 4.187, 8.943], [2.396, 0.648, 13.704], [2.934, 1.492, 15.004], [6.188, 0.344, 5.923], [8.029, 0.079, 7.769], [1.421, 7.861, 8.506], [1.149, 2.839, 11.955], [2.064, 2.247, 7.694], [4.922, 0.519, 8.276], [6.149, 2.19, 12.127], [10.311, 8.581, 6.684], [8.949, 4.845, 6.435], [3.718, 6.763, 9.141], [1.292, 4.066, 12.983], [7.482, 8.316, 13.218], [8.546, 4.466, 9.268], [4.736, 0.989, 9.812], [1.906, 10.106, 7.138], [2.13, 1.106, 6.561], [8.907, 1.374, 11.704], [5.07, 1.144, 6.776], [5.334, 5.141, 7.793], [3.935, 9.305, 11.673], [2.329, 1.8, 12.526], [5.764, 1.994, 10.556], [7.653, 5.768, 9.779], [7.746, 10.481, 6.163], [3.649, 1.097, 5.977], [9.071, 6.394, 5.93], [4.986, 5.049, 10.525], [5.63, 3.684, 12.583], [9.815, 1.931, 7.662], [0.899, 1.515, 5.562], [5.813, 1.169, 13.284], [9.45, 4.824, 7.992], [9.256, 0.728, 8.601], [8.181, 7.773, 8.09], [7.981, 8.925, 5.723], [3.938, 5.586, 13.092], [7.759, 2.509, 12.076], [8.751, 1.072, 5.446], [5.09, 4.699, 16.788], [7.093, 8.105, 10.567], [1.316, 3.05, 10.343], [3.484, 5.397, 19.77], [7.242, 9.261, 24.771], [3.564, 7.181, 20.709], [8.992, 6.677, 23.672], [5.489, 1.426, 23.669], [3.908, 0.411, 20.809], [5.489, 6.675, 23.673], [0.39, 7.744, 20.187], [7.187, 10.032, 19.338], [5.5, 1.521, 21.511], [9.345, 1.302, 17.386], [5.944, 4.112, 20.812], [1.988, 10.556, 25.14], [5.145, 9.936, 19.485], [0.244, 5.269, 23.193], [1.227, 3.825, 20.954], [0.241, 9.264, 24.772], [1.989, 6.676, 23.676], [0.237, 10.518, 23.188], [6.818, 8.776, 17.793], [0.388, 5.353, 18.811], [3.738, 10.513, 23.185], [0.24, 4.012, 24.774], [7.241, 2.539, 23.382], [1.988, 2.862, 25.197], [1.95, 6.492, 21.638], [1.165, 9.266, 15.902], [4.559, 6.277, 16.659], [8.145, 6.705, 18.848], [8.991, 8.113, 25.199], [0.367, 10.313, 20.358], [5.489, 10.554, 25.142], [9.944, 8.918, 21.456], [0.241, 7.794, 23.382], [9.077, 3.324, 17.068], [7.805, 1.248, 15.989], [8.988, 10.555, 25.146], [7.296, 2.66, 20.84], [8.991, 1.426, 23.671], [3.74, 9.262, 24.77], [1.489, 9.111, 19.126], [1.99, 8.116, 25.2], [7.431, 1.546, 19.216], [2.167, 1.413, 21.607], [7.242, 10.512, 23.186], [3.739, 7.788, 23.384], [8.142, 9.163, 20.819], [9.164, 6.71, 21.624], [8.631, 4.246, 20.165], [8.754, 8.13, 17.268], [0.24, 2.546, 23.379], [0.423, 1.985, 20.738], [3.458, 1.871, 19.506], [7.241, 7.788, 23.382], [8.987, 5.304, 25.143], [8.997, 5.021, 18.138], [9.06, 1.776, 21.545], [1.894, 4.894, 15.676], [5.49, 2.862, 25.196], [3.736, 5.261, 23.19], [0.291, 5.61, 20.854], [8.742, 4.366, 14.25], [7.238, 5.262, 23.188], [3.739, 2.539, 23.382], [5.488, 5.303, 25.146], [3.739, 4.01, 24.773], [8.992, 2.863, 25.199], [1.987, 1.428, 23.668], [5.452, 8.964, 15.364], [5.49, 8.113, 25.196], [7.24, 4.01, 24.771], [1.99, 5.305, 25.152], [0.481, 0.723, 16.512], [0.368, 8.385, 17.551], [3.714, 3.626, 21.0], [9.28, 6.222, 16.524], [4.575, 8.82, 17.458], [5.368, 6.991, 21.467], [3.783, 3.87, 17.38], [10.557, 5.599, 14.699], [9.765, 8.901, 13.388], [3.149, 3.724, 14.358], [2.853, 9.162, 20.755], [2.605, 10.192, 17.787], [2.331, 1.837, 17.533], [0.401, 2.061, 18.765], [2.903, 8.357, 15.925], [5.24, 4.111, 15.259], [4.221, 7.452, 14.568], [0.56, 8.588, 11.746], [3.024, 7.676, 18.736], [0.592, 7.731, 14.761], [2.444, 5.704, 17.765], [7.202, 6.013, 20.752], [6.59, 4.528, 17.396], [8.947, 10.031, 18.263], [8.341, 4.776, 12.243], [7.031, 10.219, 14.562], [4.977, 8.173, 12.28], [1.05, 10.342, 14.072], [8.853, 9.106, 15.539], [7.403, 3.353, 15.587]]}, "notes_on_the_results": {"known_limit": "Where our DFT code holds a lanthanide's 4f shell in the core, it uses pslibrary's PAW files with an added f projector. That projector was set by agreement with VASP, so a repeat in VASP isn't wholly independent. "}, "run_times": ["melt and quench of 2 cells with the learned potential PET-MAD, 64 runs (174 atoms): 2,714 to 5,619 s each on 4 vCPUs (AMD EPYC, Intel Xeon).", "r²SCAN relaxation in our DFT code, 128 runs (174 atoms): 144 to 793 s each on 16 vCPUs (AMD EPYC, Intel Xeon).", "HSE06 single point in our DFT code, 4 runs (174 atoms): 538 to 1,112 s each on 16 vCPUs (AMD EPYC, Intel Xeon)."]}